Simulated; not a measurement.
{"formula": "SrY2TiN4", "space_group": "Cmcm", "property": "band gap under pressure", "method": {"name": "r²SCAN, from cells of slightly less and more volume with the shape and atoms relaxed, at 0 K", "program": "dft", "known_error": "In our tests of r²SCAN on nine mostly stiff crystals without moments, the gap's dE/d ln V was on average 1.0 eV from the measured one and its dE/dP 7 meV per GPa, though a soft crystal's error per GPa can be many times that."}, "notes": ["The remaining notes are on the crystal's structure and ground state.", "The gap in r²SCAN is typically 20 to 30% too narrow, by our tests."], "caution": "Some of these results are doubtful; see the notes after them.", "structure": {"cell": {"a": 3.462, "b": 11.939, "c": 11.866}, "sites": [["Sr", "4c", 0, 0.1016, 0.25], ["Y", "8f", 0, 0.3708, 0.0381], ["Ti", "4c", 0, 0.8324, 0.25], ["N", "4a", 0, 0, 0], ["N", "4c", 0, 0.4155, 0.25], ["N", "8f", 0, 0.2576, 0.6214]], "relaxed_in": "r²SCAN", "starting_structure": "a calculated one from the Alexandria database"}, "values": {"gap_slope_with_pressure_meV_per_GPa": 0.7, "gap_slope_with_log_volume_eV": -0.09, "least_direct_gap_slope_with_log_volume_eV": 0.55, "hydrostatic_bulk_modulus_GPa": 132}, "ground_state": {"method": "r²SCAN", "program": "dft", "energy_above_hull_meV_per_atom": 83, "band_gap_eV": 1.76, "magnetic_order": "none"}, "notes_on_the_results": {"notes": ["With 2% less and more volume (steps of 0.02 in ln V), and the shape and atoms relaxed, the pressure changes by +2.76 and −2.54 GPa, which is a bulk modulus of 132 GPa. Each 1% of volume changes a by 0.32%, b by 0.35% and c by 0.33%.", "The r²SCAN gap changes by +2 meV when squeezed and by −2 meV when stretched, so dE/d ln V is −0.09 eV and dE/dP is 0.7 meV per GPa.", "The least direct gap changes by −13 meV when squeezed and by +9 meV when stretched, so its dE/d ln V is 0.55 eV and its dE/dP is −4.2 meV per GPa.", "A slope of under 1 eV in the volume is within the method's error, so even its sign is unsure."]}, "run_times": {"this_property": ["r²SCAN relaxation in a fixed cell, 6 runs (16 atoms, 192 k-points): from 11 s (1 step) to 23 s (5 steps) on 16 vCPUs (AMD EPYC), summing to 1.7 min.", "r²SCAN single point with band energies, 3 runs (16 atoms, 48 k-points, bands at 31 k-points): 14 to 15 s each on 4 vCPUs (AMD EPYC), summing to 44 s.", "Together these used 30 vCPU-minutes."]}}